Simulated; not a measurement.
{"formula": "C16H20N4O4", "space_group": "P-1", "property": "band gap", "method": {"name": "HSE06, without phonons or spin–orbit coupling, but for the values that name the coupling", "program": "dft", "known_error": "In our tests on crystals of molecules or rare-gas atoms, HSE06's gap was 2 to 4.6 eV narrower than our G₀W₀'s and 3.8 narrower than one measured band gap, though 0.3 above one edge of absorption."}, "notes": ["HSE06's band edges were sought on its k-mesh, at points where the ground state's bands lie at or near their edges, and where its own levels pointed to a narrower gap. So a place that symmetry doesn't fix is usually taken from those bands, and is only rough.", "Coordinates of k are in the reciprocal axes of the conventional cell."], "structure": {"cell": {"a": 6.682, "b": 6.912, "c": 9.575, "alpha": 108.84, "beta": 102.41, "gamma": 98.79}, "sites": [["C", "2i", 0.0248, 0.1528, 0.2211], ["C", "2i", 0.0534, 0.722, 0.3847], ["C", "2i", 0.0944, 0.7854, 0.5427], ["C", "2i", 0.0738, 0.2238, 0.3933], ["C", "2i", 0.2772, 0.2946, 0.4924], ["C", "2i", 0.3136, 0.0432, 0.1274], ["C", "2i", 0.304, 0.3549, 0.6497], ["C", "2i", 0.4529, 0.0747, 0.0314], ["H", "2i", 0.0505, 1.0161, 0.8265], ["H", "2i", 0.0899, 0.766, 0.8189], ["H", "2i", 0.1805, 0.7306, 0.3312], ["H", "2i", 0.2025, 0.4314, 0.9136], ["H", "2i", 0.2561, 0.8436, 0.6158], ["H", "2i", 0.2124, 0.3038, 0.1128], ["H", "2i", 0.2609, 0.6254, 0.0713], ["H", "2i", 0.4132, 0.3027, 0.4481], ["H", "2i", 0.4603, 0.41, 0.731], ["H", "2i", 0.4695, 0.2198, 0.0086], ["O", "2i", 0.2519, 0.4747, 0.0269], ["O", "2i", 0.2972, 0.8927, 0.1713], ["N", "2i", 0.1425, 0.3482, 0.7111], ["N", "2i", 0.2, 0.1878, 0.1596]], "relaxed_in": "r²SCAN+rVV10", "starting_structure": "a measured one from the Crystallography Open Database"}, "values": {"band_gap_eV": 4.38, "gap_type": "indirect", "valence_top_at": "zone-boundary point k = (0.5, 0, −0.5)", "conduction_bottom_at": "near k = (0, 0.33, −0.25)", "least_direct_gap_eV": 4.41, "least_direct_gap_at": "Γ", "band_gap_with_spin_orbit_eV": 4.38}, "ground_state": {"method": "r²SCAN+rVV10", "program": "dft", "energy_above_hull_meV_per_atom": 172, "band_gap_eV": 3.33, "magnetic_order": "none"}, "notes_on_the_results": {"notes": ["Spin–orbit coupling doesn't change the gap in r²SCAN on this structure, and so is taken not to change HSE06's.", "The remaining notes are on the crystal's structure and ground state.", "Its volume ends 6% smaller than in the measured structure from which it began. The calculation leaves out thermal and zero-point expansion."]}, "run_times": {"this_property": ["HSE06 single point with band energies (44 atoms, 18 k-points, bands at 9 k-points): 47 s on 16 vCPUs (Intel Xeon).", "r²SCAN single point, 2 runs (44 atoms): 5 s (36 k-points) and 19 s (120 k-points) on 16 vCPUs (Intel Xeon).", "r²SCAN single point with band energies, 2 runs (44 atoms, 36 k-points): 11 s (bands at 46 k-points) and 18 s (bands at 105 k-points) on 16 vCPUs (Intel Xeon).", "r²SCAN+SOC single point with band energies (44 atoms, 36 k-points, with a search for the band edges over many further k-points): 41 s on 16 vCPUs (Intel Xeon).", "Together these used 38 vCPU-minutes.", "Of these, the runs added for a study of the band edges with spin–orbit coupling (methods run: r²SCAN, r²SCAN+SOC) used 25 vCPU-minutes.", "A calculation may also rest on runs that weren't added for it."]}}